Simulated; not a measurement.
{"formula": "LuTeAt", "space_group": "Pmmn", "property": "electric field gradients and quadrupole couplings", "method": {"name": "r²SCAN+rVV10", "program": "dft", "known_error": "In our tests on 74 crystals, 83 quadrupole couplings of various elements lay typically 10% from the measured ones, and within 25% four times in five, though small ones can be far off."}, "notes": ["The gradients are for atoms at rest. Vzz is the tensor's principal value of largest size. A coupling is the size of eQVzz/h, for the isotope's tabulated quadrupole moment Q (Stone, IAEA, INDC(NDS)-0833, 2021).", "Spin–orbit coupling is left out, which can move the gradients at and beside Lu, Te and At. In our tests it moved some heavy elements' by next to nothing, and Bi's in Bi₂Se₃ by over half.", "We haven't compared a gradient at At with measurement, so the known error doesn't cover it.", "The remaining notes are on the crystal's structure and ground state.", "Nearly all the compounds of At from which the hull is built are copies of like elements' compounds, so a missing competing phase is likelier than usual.", "Spin–orbit coupling, left out unless a result names it, is strong in At. In our r²SCAN tests it raised four astatides' formation energies by 0.2 eV per At atom, lowered KAtF₄'s by as much, and narrowed the astatides' gaps by up to 0.9 eV.", "The gap in r²SCAN+rVV10 is typically 20 to 30% too narrow, by our tests.", "With spin–orbit coupling a gap in r²SCAN+rVV10 is usually too narrow, so it needn't be nearer the real one than the gap without."], "structure": {"origin_choice": 2, "cell": {"a": 4.268, "b": 5.993, "c": 8.808}, "sites": [["Lu", "2a", 0.25, 0.25, 0.1267], ["Te", "2b", 0.25, 0.75, 0.1146], ["At", "2b", 0.25, 0.75, 0.6229]], "relaxed_in": "r²SCAN+rVV10", "starting_structure": "a guess, made by putting other elements into a structure that a learned potential had relaxed, and scaling its cell"}, "values": {"sites": {"Lu": {"Vzz_1e21_V_per_m2": 4.35, "asymmetry": 0.43, "Vzz_axis": "along b (towards a neighbouring Te)", "isotope": "175Lu", "quadrupole_coupling_size_MHz": 367, "highest_NQR_line_MHz": 77.1}, "Te": {"Vzz_1e21_V_per_m2": 4.78, "asymmetry": 0.05}, "At": {"Vzz_1e21_V_per_m2": -39.1, "asymmetry": 0.01}}}, "ground_state": {"method": "r²SCAN+rVV10", "program": "dft", "energy_above_hull_meV_per_atom": 2, "magnetic_order": "none"}, "run_times": {"this_property": ["r²SCAN+rVV10 single point with electric field gradients (6 atoms, 180 k-points): 40 s on 4 vCPUs (Intel Xeon)."]}}